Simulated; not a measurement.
{"formula": "NaPb2NpBr8", "space_group": "P2/m", "property": "relaxed structure and formation energy", "method": {"name": "r²SCAN+rVV10", "program": "dft", "known_error": "On compounds of Pa to Cm in our tests, with or without rVV10, it missed over 50 measured formation enthalpies by 0.07 to 0.08 eV per atom and 147 volumes by 2.2% on average."}, "notes": ["A learned potential took the relaxation's first steps, and DFT finished it. No distortion of lower symmetry was looked for, except any that an order of spins or orbitals brings, so the crystal may be unstable against one.", "The values with spin–orbit coupling rest on a further run, with no atom moved and the spins started along c. All the others leave it out. With Pa to Cm we haven't tested the coupling's effect on the formation energy against measurement, and it can differ much between functionals and between programs.", "The hull is built from a list of measured and predicted phases of these elements, in the same method. Most of those were relaxed by a learned potential and then loosely by DFT, which in a few left the potential's cell as it was.", "In our tests the cohesive energies of Th to Cm missed by up to 1 eV per atom.", "Without spin–orbit coupling, which lowers free atoms of Tl, Pb, Bi and Po, the cohesive energy is too high.", "A label such as Br1 counts that element's sites, in the structure's order.", "The formation energy is relative to bcc Na, fcc Pb, α-Np and solid Br₂.", "Our list of phases has no other structure of this formula, so none was compared.", "A partly filled 5f shell has several states in r²SCAN, and a calculation can end in one that is up to 0.1 eV per atom above the lowest, with another gap and another ranking of the magnetic orders.", "The moments on neptunium are the spins alone, without the orbital moment, which opposes the spin and is usually as large or larger. The real moments on neptunium, and their order, may be quite different, or they may vanish.", "Neptunium has no stable isotope, so this crystal is radioactive.", "With spin–orbit coupling a gap in r²SCAN+rVV10 is usually too narrow, so it needn't be nearer the real one than the gap without.", "r²SCAN+rVV10 can choose the wrong magnetic order, or give one to a crystal that really has none."], "caution": "Some of these results are doubtful; see the notes after them.", "structure": {"cell": {"a": 6.752, "b": 8.768, "c": 7.031, "beta": 90.34}, "sites": [["Na", "1a", 0, 0, 0], ["Pb", "2l", 0.5, 0.2401, 0.5], ["Np", "1b", 0, 0.5, 0], ["Br", "2m", 0.2449, 0, 0.6532], ["Br", "2n", 0.2342, 0.5, 0.6563], ["Br", "4o", 0.2486, 0.2556, 0.1416]], "relaxed_in": "r²SCAN+rVV10", "before_relaxation": {"source": "a calculated one from the Alexandria database", "space_group": "P2/m", "cell": {"a": 6.91, "b": 8.963, "c": 7.163, "beta": 90.53}, "sites": [["Na", "1a", 0, 0, 0], ["Pb", "2l", 0.5, 0.2421, 0.5], ["Np", "1b", 0, 0.5, 0], ["Br", "2m", 0.2614, 0, 0.6588], ["Br", "2n", 0.2435, 0.5, 0.6711], ["Br", "4o", 0.2358, 0.2608, 0.1513]]}}, "values": {"formation_energy_eV_per_atom": -1.419, "energy_above_hull_meV_per_atom": 59, "cohesive_energy_eV_per_atom": 3.43, "band_gap_eV": 1.86, "gap_is_direct": false, "least_direct_gap_eV": 1.9, "density_g_per_cm3": 5.24, "volume_Å3_per_atom": 34.69, "magnetic_order": "ferromagnetic", "kind_of_order_is_decided_in_this_method": false, "net_moment_μB_per_formula_unit": 4.0, "formation_energy_with_spin_orbit_eV_per_atom": -1.351, "band_gap_with_spin_orbit_eV": 1.31, "dimensions_of_bonding": 3, "is_polar": false, "nearest_neighbours_Å": {"Np–Br": 2.89, "Pb–Br": 2.93, "Na–Br": 2.95}, "neighbours": {"Na": "6 Br (2 at 2.95 and 4 at 2.97 Å) [NaBr₆ octahedron, angles 82 to 98°]", "Pb": "6 Br (2 at 2.93, 2 at 3.03 and 2 at 3.11 Å) [PbBr₆ octahedron, angles 86 to 93°]", "Np": "6 Br (4 at 2.89 and 2 at 2.90 Å) [NpBr₆ octahedron, angles 84 to 96°]", "Br1": "2 Pb at 2.93 Å and 1 Na at 2.95 Å", "Br2": "1 Np at 2.90 Å and 2 Pb at 3.11 Å", "Br3": "1 Np at 2.89 Å, 1 Na at 2.97 Å and 1 Pb at 3.03 Å"}, "lowest_mixture_of_other_formulas": [{"formula": "PbBr2", "space_group": "Pnma", "share_of_atoms": 0.5, "formation_energy_eV_per_atom": -1.055, "structure_is_from": "the Materials Project"}, {"formula": "NpBr3", "space_group": "P6_3/m", "share_of_atoms": 0.333, "formation_energy_eV_per_atom": -1.952, "structure_is_from": "the Materials Project"}, {"formula": "NaBr", "space_group": "Fm-3m", "share_of_atoms": 0.167, "formation_energy_eV_per_atom": -1.8, "structure_is_from": "the Materials Project"}], "energy_above_that_mixture_meV_per_atom": 59}, "notes_on_the_results": {"notes": ["Through its 6 Br, Na shares edges with 2 Np, and corners with 8 Pb. Through its 6 Br, Pb shares edges with 2 Pb, and corners with 4 Na and 4 Np. Through its 6 Br, Np shares edges with 2 Na, and corners with 8 Pb.", "The magnetic order is undecided, since the lowest states are too close to rank with confidence.", "The gap depends on the order: in r²SCAN+rVV10 and on the same k-points, another state, with opposed spins and no net moment, has a gap that is 0.07 eV wider.", "The band gap is indirect, from the zone-boundary point k = (0.5, 0.5, 0) to a point near k = (0.17, 0, −0.23). Both edges of the gap belong to the majority spin. The least direct gap within one spin lies at the zone-boundary point k = (0.5, 0.5, 0). r²SCAN puts the filled 5f levels of neptunium too high and the empty ones too low, so the real gap may be much wider than r²SCAN's, as it was by 1.5 to 2 eV in our tests of three dioxides. Here k is in the reciprocal axes of the conventional cell.", "A run with spin–orbit coupling can settle in several states, so it was started both afresh and from the saved density of a run without the coupling. The start from the density gives the values with the coupling, since it ended 13 meV per Np atom below the fresh start, which had a gap of 1.28 eV. These starts can't rule out a still lower state. Each run that read the density was on the DFT code, and its time includes a repeat of the run that saved it."]}, "run_times": {"relaxation_and_ground_state": ["The learned potential PET-OMat, first guess at the structure, which DFT may not use (12 atoms): 7 s on 4 vCPUs (AMD EPYC).", "r²SCAN+rVV10 single point, 4 runs (12 atoms, 24 k-points, spin-polarised): from 96 s to 3.8 min (both of those: light settings) on 4 vCPUs (Intel Xeon), summing to 9.6 min.", "r²SCAN+rVV10 single point, 11 runs (spin-polarised): from 35 s (24 atoms, 12 k-points, light settings) to 7.4 min (24 atoms, 54 k-points) on 16 vCPUs (Intel Xeon), summing to 31 min.", "r²SCAN+rVV10 relaxation (12 atoms, 24 k-points, spin-polarised, 10 steps): 1.9 min on 16 vCPUs (AMD EPYC).", "r²SCAN+rVV10 relaxation (24 atoms, 54 k-points, spin-polarised, 2 steps): 12 min on 32 vCPUs (Intel Xeon).", "r²SCAN+rVV10 single point with band energies, 4 runs (12 atoms, spin-polarised): from 23 s (16 k-points, bands at 21 k-points) to 2.6 min (108 k-points, bands at 47 k-points) on 16 vCPUs, summing to 4.5 min.", "r²SCAN+rVV10+SOC single point with band energies, 2 runs (12 atoms, 16 k-points): 87 s (bands at 21 k-points) and 25 min (with a search for the band edges over many further k-points) on 16 vCPUs.", "r²SCAN+rVV10+SOC single point with band energies, 2 runs (12 atoms, 16 k-points): 7.9 min (bands at 21 k-points) and 28 min (with a search for the band edges over many further k-points) on 4 vCPUs (Intel Xeon).", "Together these used 26 vCPU-hours."]}}